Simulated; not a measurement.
{"material": "amorphous ZrO₂", "defect": "Eu in place of Zr", "method": "These results are calculated by density functional theory, in the hybrid HSE06 unless a key names another functional. The film is modelled by 6 periodic cells, with no surface, which were chosen from 12 for a low energy and a wide gap. First the learned potential PET-MAD-S 1.6 quenched them from the melt at about 70 K/ps, with springs to keep hot anions from pairing. r²SCAN then aged each by keeping whichever of over 100 local disturbances lowered it, and r²SCAN+rVV10 relaxed it to zero stress. Plain r²SCAN then relaxed its atoms once more. Each site is a random Zr atom of a cell. The film only relaxes about the defect, and isn't melted or annealed with it, so an impurity that was there during growth may be bonded otherwise. Our plane-wave PAW DFT code relaxed each charge at fixed volume and spin, first in r²SCAN (500 eV) from distorted starts and from the neighbouring charges' structures, and then in HSE06 (450 eV) from the best of those, at Γ. Spin–orbit coupling and zero-point motion are left out. Charged cells have Kumagai and Oba's correction, and vertical levels that of Gake et al., both in our own code, with the film's dielectric constants from perturbation theory in r²SCAN, at Γ in one to three of its cells.", "known_error": "In our tests, mostly on vacancies, H and main-group guests in oxides and nitrides, a site's thermodynamic level in HSE06 moved by 0.05 eV in VASP at the same structures (root mean square), by 0.2 in a cell four times as large, and by 0.2 with 60% more starts, which moved a mean of six sites by 0.1. Most hardly moved, and a few by 1 eV or more. Those starts moved HSE06's vertical levels by 0.4 eV, and formation energies in both HSE06 and r²SCAN by 0.2, apart from two sites in Si₃N₄. Where we compared them, HSE06's gaps of such cells lay from about 1.5 eV under measured ones (SiO₂ and AlN) to about 1 over (Nb₂O₅), so whether a level near an edge is in a real film's gap isn't settled.", "check_against_measurements": "In HSE06, eleven vertical levels in amorphous oxides were 0.9 eV from measured absorption, photoemission and detrapping energies (root mean square), which misses our bar of 0.6, though an absorption also has the attraction that these leave out. The error in a change was 1.2 eV, against 2.1 for predicting none. HSE06's thermodynamic levels in two silicate glasses failed against redox potentials in melts: under 80% of pairs were in order, and changes were worse than predicting none. A melt compensates each charge and these cells don't, and the errors follow the defect's charge, by about 1 eV for each unit.", "warnings": ["Where a relaxed state has an unpaired hole on the film's anions, its spin was only tried parallel to the 4f shell's."], "definitions": "A level is the Fermi level at which two relaxed charges are equal in energy, whatever barrier lies between them. A vertical level keeps the atoms of its first charge, and has no attraction between electron and hole. Each method's edges are its own highest filled and lowest empty levels of the same cell with nothing added. They can be tail states, and they and the film's own traps can lie on the miscoordinated atoms that a fast quench leaves. U is the level at which a charge gains an electron less that at which it loses one. It is given only at sites where every carrier is on or beside the defect, and the spin on the Eu changes in both steps with no bond between anions made or broken, so its mean needn't be the difference of the mean levels. A carrier counts as spread if under about half of it lies in a sphere of 15 atoms' volume. So small a cell can't hold a shallow, hydrogen-like state. A state with no unpaired electron is spin-restricted. Each method has its own state of each charge, which is the lowest that it found, except that one with a spread carrier has to be 0.7 eV lower to count, and one with a carrier trapped elsewhere 0.5 eV. Charges that weren't tried can be lower, as the film itself can trap further carriers. A bond is any contact within 0.45 Å of the covalent radii's sum that no third atom bridges at over 80°. Formation energies have the Fermi level at the method's own valence edge, and exchange atoms with distorted bcc Eu and ω-Zr. They leave out what the glass itself gained, where undoing the defect shows a gain. If the Eu held all the change, its formal valence would be the charge plus 4. An atom's spin or share is that in its Voronoi cell.", "charges_tried": ["0", "−1", "−2"], "site": "1 of 6", "place_angstrom": [1.07, 3.33, 8.03], "bonds_of_the_Zr_that_was_there_in_r2scan": "O at 2.07, O at 2.12, O at 2.13, O at 2.13, O at 2.19, O at 2.23, O at 2.26 Å", "the_host_cells_atoms_by_number_of_bonds_in_r2scan": {"O": {"2": 1, "3": 48, "4": 23}, "Zr": {"5": 1, "6": 12, "7": 23}}, "structure_before_relaxing_made_from_the_r2scan_host": {"lattice_angstrom": [[10.781, -0.243, 0.271], [-0.239, 11.402, 0.036], [0.272, 0.034, 10.858]], "positions_angstrom": {"O1": [11.08, 0.84, 10.55], "O2": [0.97, 1.37, 7.25], "O3": [10.12, 6.13, 8.56], "O4": [5.57, 4.63, 1.1], "O5": [1.54, 9.35, 1.35], "O6": [9.0, 8.12, 9.72], "O7": [5.75, 11.24, 7.45], "O8": [2.54, 5.81, 5.42], "O9": [9.94, 6.13, 0.72], "O10": [10.01, 3.56, 1.99], "O11": [0.52, 10.02, 9.43], "O12": [8.1, 4.27, 5.64], "O13": [11.04, 8.69, 3.85], "O14": [5.45, 4.95, 3.89], "O15": [10.36, 9.97, 7.36], "O16": [4.99, 7.62, 0.93], "O17": [-0.52, 7.84, 6.15], "O18": [5.62, 1.86, 1.36], "O19": [8.41, 4.07, 10.84], "O20": [6.07, 11.73, 3.92], "O21": [2.15, 5.17, 8.2], "O22": [10.06, 2.67, 4.63], "O23": [7.68, 6.67, 6.72], "O24": [0.89, 3.88, 10.21], "O25": [4.41, 1.62, 6.08], "O26": [2.54, 5.73, 0.32], "O27": [3.29, 10.88, 4.7], "O28": [9.12, -0.2, 4.6], "O29": [1.23, 0.35, 2.14], "O30": [2.76, -0.11, 10.47], "O31": [3.28, 3.02, 0.6], "O32": [5.83, 7.79, 3.59], "O33": [5.27, 1.02, 9.83], "O34": [-0.43, 5.56, 4.37], "O35": [0.93, 6.89, 2.11], "O36": [8.14, 5.87, 2.97], "O37": [4.39, 6.22, 8.71], "O38": [1.71, 8.08, 8.19], "O39": [9.53, 9.22, 1.45], "O40": [6.79, 6.54, 9.44], "O41": [3.18, 8.34, 5.77], "O42": [7.19, 1.91, 5.92], "O43": [7.02, 2.24, 8.62], "O44": [8.09, 4.61, 8.17], "O45": [1.83, 4.36, 2.76], "O46": [7.95, 9.43, 6.35], "O47": [5.34, 3.95, 9.29], "O48": [3.11, 2.7, 8.68], "O49": [8.62, 0.52, 7.54], "O50": [9.14, 12.41, 2.06], "O51": [3.34, 8.42, 10.37], "O52": [5.46, 3.86, 6.73], "O53": [7.6, 7.27, 0.99], "O54": [1.35, 13.51, 4.16], "O55": [4.26, 8.84, 8.1], "O56": [7.71, 1.47, 0.09], "O57": [8.6, 8.17, 4.15], "O58": [2.2, 3.26, 6.22], "O59": [4.01, -0.4, 2.04], "O60": [6.9, -1.09, 1.78], "O61": [2.76, 11.06, 7.49], "O62": [4.19, 2.66, 3.62], "O63": [8.66, 10.75, 9.94], "O64": [9.89, 2.33, 8.91], "O65": [3.8, 6.16, 2.57], "O66": [6.35, 9.64, 9.93], "O67": [5.17, 6.74, 6.21], "O68": [7.3, 2.79, 3.3], "O69": [0.91, -0.24, 4.74], "O70": [3.38, 8.62, 3.16], "O71": [10.54, 3.9, 6.92], "O72": [5.75, 9.67, 5.21], "Zr73": [6.19, 6.28, 2.16], "Zr74": [4.95, 2.17, 7.93], "Zr75": [7.76, 9.18, 0.33], "Zr76": [7.16, 0.15, 9.12], "Zr77": [3.02, 6.83, 7.28], "Zr78": [8.75, 6.02, 10.06], "Zr79": [9.77, 7.43, 2.54], "Zr80": [0.27, 10.77, 0.55], "Zr81": [10.62, 0.96, 3.77], "Zr82": [2.57, 9.82, 9.11], "Zr83": [2.13, -1.22, 3.24], "Zr84": [5.73, 3.05, 4.8], "Zr85": [5.13, 9.99, 3.16], "Zr86": [10.4, 0.12, 8.64], "Zr87": [6.22, 5.5, 7.68], "Zr88": [3.86, 4.08, 2.33], "Zr89": [9.64, 2.4, 0.26], "Zr90": [5.27, 7.92, 9.79], "Zr91": [7.38, -0.11, 5.74], "Zr92": [3.96, 6.89, 4.46], "Zr93": [7.01, 7.96, 5.35], "Zr94": [8.51, 2.8, 7.26], "Zr95": [2.76, 7.63, 1.37], "Zr96": [10.51, 8.19, 8.39], "Zr97": [3.4, 4.5, 9.7], "Zr98": [1.14, 4.1, 4.72], "Zr99": [0.68, 5.1, 1.08], "Zr100": [4.07, 1.07, 11.47], "Zr101": [4.12, 10.05, 6.43], "Zr102": [8.82, 4.11, 3.72], "Zr103": [6.63, 3.13, 10.69], "Zr104": [2.4, 1.22, 5.74], "Zr105": [7.3, 1.0, 2.21], "Zr106": [9.49, 5.68, 6.56], "Zr107": [9.9, 9.42, 5.4], "Eu108": [1.07, 3.33, 8.03]}}, "gap_in_hse06_ev": 5.28, "gap_in_r2scan_ev": 4.11, "levels": [{"charges": "0/−1", "above_valence_edge_in_hse06_ev": 1.01, "below_conduction_edge_in_hse06_ev": 4.27, "above_valence_edge_in_r2scan_ev": 0.27, "notes_on_hse06": ["Here the spin changes on the atoms beside the Eu, and hardly on the Eu itself."]}, {"charges": "−1/−2", "above_valence_edge_in_hse06_ev": 4.58, "below_conduction_edge_in_hse06_ev": 0.7, "above_valence_edge_in_r2scan_ev": 3.27}], "vertical_levels": [{"from_charge": "0", "to_charge": "−1", "above_valence_edge_in_hse06_ev": 2.92, "below_conduction_edge_in_hse06_ev": 2.36}, {"from_charge": "−1", "to_charge": "−2", "above_valence_edge_in_hse06_ev": 5.33, "below_conduction_edge_in_hse06_ev": -0.05, "notes_on_hse06": ["Here it lies within the conduction band."]}, {"from_charge": "−2", "to_charge": "−1", "above_valence_edge_in_hse06_ev": 3.68, "below_conduction_edge_in_hse06_ev": 1.6}], "states_in_hse06": [{"charge": "0", "unpaired_electrons": 7, "carriers": "on or beside the defect", "lowest_of_the_charges_tried_at_fermi_levels": "below 1.01 eV", "formation_energy_in_r2scan_ev": 4.52, "bonds_of_the_added_Eu": "O at 2.22, O at 2.26, O at 2.28, O at 2.30, O at 2.32, O at 2.36, O at 2.41 Å", "atoms_with_most_spin": [{"atom": "Eu108", "spin": 5.99}, {"atom": "O58", "spin": 0.66, "from_the_added_atom_angstrom": 2.4, "bonds": "Zr at 2.07, Zr at 2.20, Eu at 2.41 Å"}, {"atom": "O54", "spin": 0.31, "from_the_added_atom_angstrom": 4.0, "bonds": "Zr at 2.03, Zr at 2.13, Zr at 2.20 Å"}], "other_minima": [{"uncorrected_energy_over_this_in_hse06_ev": 0.59, "unpaired_electrons": 7}], "unpaired_electrons_tried_in_either_method": [7], "starts": {"HSE06": 3, "r²SCAN": 8}, "largest_force_ev_per_angstrom": 0.027, "relaxed_positions_of_atoms_that_moved_over_0.15_angstrom": {"O21": [2.27, 5.25, 8.24], "O22": [10.09, 2.75, 4.46], "O24": [0.79, 3.9, 10.32], "O54": [1.35, 13.53, 4.36], "O58": [2.25, 3.22, 5.99], "O71": [10.43, 3.89, 6.79], "Zr98": [1.06, 4.24, 4.63], "Zr104": [2.44, 1.03, 5.81]}}, {"charge": "−1", "unpaired_electrons": 6, "carriers": "on or beside the defect", "lowest_of_the_charges_tried_at_fermi_levels": "above 1.01 eV and below 4.58 eV", "formation_energy_in_r2scan_ev": 4.79, "correction_included_in_hse06_ev": 0.01, "bonds_of_the_added_Eu": "O at 2.23, O at 2.27, O at 2.29, O at 2.31, O at 2.34, O at 2.35, O at 2.36 Å", "atoms_with_most_spin": [{"atom": "Eu108", "spin": 5.99}], "unpaired_electrons_tried_in_either_method": [6], "starts": {"HSE06": 1, "r²SCAN": 11}, "largest_force_ev_per_angstrom": 0.044, "relaxed_positions_of_atoms_that_moved_over_0.15_angstrom": {"O21": [2.27, 5.29, 8.32], "O24": [0.78, 3.89, 10.37], "O48": [3.25, 2.75, 8.76], "O71": [10.42, 3.86, 6.82]}}, {"charge": "−2", "unpaired_electrons": 7, "carriers": "on or beside the defect", "lowest_of_the_charges_tried_at_fermi_levels": "above 4.58 eV", "formation_energy_in_r2scan_ev": 8.06, "correction_included_in_hse06_ev": 0.21, "bonds_of_the_added_Eu": "O at 2.32, O at 2.34, O at 2.39, O at 2.41, O at 2.42, O at 2.42, O at 2.42 Å", "atoms_with_most_spin": [{"atom": "Eu108", "spin": 6.78}], "unpaired_electrons_tried_in_either_method": [7], "starts": {"HSE06": 1, "r²SCAN": 9}, "largest_force_ev_per_angstrom": 0.026, "relaxed_positions_of_atoms_that_moved_over_0.15_angstrom": {"O2": [0.92, 1.21, 7.09], "O21": [2.31, 5.36, 8.34], "O24": [0.74, 3.89, 10.45], "O37": [4.54, 6.27, 8.7], "O48": [3.32, 2.73, 8.78], "O58": [2.27, 3.24, 6.05], "O64": [9.7, 2.2, 8.97], "O71": [10.39, 3.86, 6.78], "Zr98": [1.03, 3.97, 4.72]}}]}